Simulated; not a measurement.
{"material": "rutile TiO₂ with 1 Y for Ti and 1 V for Ti in 8 formula units, in the lowest arrangement found, stress-free", "wanted": "its energy against competing phases", "series": ["rutile TiO₂ with 1 M for Ti and 1 V for Ti in 8 formula units, in the lowest arrangement found, stress-free: M changes", "rutile TiO₂ with 1 Y for Ti in 8 formula units, made neutral, in the lowest arrangement found, stress-free: what makes it neutral changes", "rutile TiO₂ with 1 Y for Ti and 1 M for Ti in 8 formula units, in the lowest arrangement found, stress-free: M changes", "rutile TiO₂ with n times 1 Y for Ti and 1 V for Ti, in the lowest arrangement found, stress-free: the share changes"], "method": "Plane-wave PAW DFT in VASP 6.6.1 (a patched build, r10), at 0 K and without spin, in a neutral periodic cell, Ti₆YVO₁₆. It has a cutoff of 600 eV, mostly the GW potentials, a correction for Pulay stress, and 16 k-points, moved a quarter of a step off Γ. The learned potential PET-MAD relaxed all 4 distinct arrangements of the added and missing atoms. It then searched for distortions from 37 shaken starts, and PBEsol relaxed its lowest 3 minima and went on from the lowest. As the cell repeats, its added Y and V atoms form endless rows of sites under 4.7 Å apart. Each functional relaxed the atoms and the lattice itself, and went on downhill wherever a vibration at Γ was unstable, alone or with a strain, whose stiffness was taken from the learned potential. So only distortions with this cell's period were tried. Each other phase has its own search and relaxations, in a cell and on a k-mesh of its own. The α-PbO₂-type cell had no test of its vibrations in DFT. HSE06's energies are for the r²SCAN+rVV10 structures, as PBEsol's on a fine k-mesh plus the hybrid's change from it on a coarse one.", "definitions": "A formula unit is that of the undoped host, TiO₂, with its share of any added or missing atoms. Energies have no zero-point or thermal part, and no surfaces. A cell's framework is the bonds of the cations on Ti's sites, up to 1.3 times each one's mean length. The cell counts as its phase while it keeps most of the ideal framework's bonds, gains few others, and keeps roughly its shape, so it may be tilted, distorted, or rebuilt around a dopant. Coordinations are Hoppe's effective ones.", "known_errors": ["Against measurements, where the first method is judged by marks that were set beforehand.", "The enthalpy from undoped rutile to anatase, brookite and α-PbO₂-type TiO₂, in r²SCAN+rVV10, PBEsol, the LDA and HSE06: 3 changes are off by 169%, 287%, 240% and 305% of their mean size (mark 50%); the sign is right in 0, 0, 0 and 0 of 3 (mark 100%). That misses.", "Every method here puts undoped anatase, brookite and α-PbO₂-type TiO₂ below rutile, though all three are measured to lie above it.", "In four cases, finer k-meshes moved these energies by up to 1.5 meV per formula unit (6% of that difference), and HSE06's by up to 4 meV (1% of that one).", "A doped cell is one arrangement, and not an average over them. So the arrangement, and the cell's shape, can decide the sign of a change, and of a trend with the share.", "The learned potential slightly favours polar forms. Of the first 135 cells that were searched again from another seed, two ended lower, by 1 and 4 meV per formula unit. "], "doubts": ["Some of these results are doubtful; see the notes after them."], "the anatase phase's energy over the rutile one's, in meV per formula unit": {"r²SCAN+rVV10": -9.2, "PBEsol": -59.6, "LDA": -42.5, "HSE06": -87.7, "methods_agree_on_the_sign": "yes"}, "the α-PbO₂-type phase's energy over the rutile one's, in meV per formula unit": {"r²SCAN+rVV10": -74.2, "PBEsol": -54.8, "LDA": -83.6, "HSE06": -26.3, "methods_agree_on_the_sign": "yes"}, "changes": {"from": "rutile TiO₂, stress-free", "the anatase phase's energy over the rutile one's, in meV per formula unit": {"r²SCAN+rVV10": -4.9, "PBEsol": 3.2, "LDA": -7.9, "HSE06": 3.6, "methods_agree_on_the_sign": "no"}, "the α-PbO₂-type phase's energy over the rutile one's, in meV per formula unit": {"r²SCAN+rVV10": -47.6, "PBEsol": -32.4, "LDA": -55.1, "HSE06": -20.1, "methods_agree_on_the_sign": "yes"}}, "each_phase_in_r²SCAN+rVV10": {"rutile": {"space_group": "Cm", "a_b_c_A": [4.692, 4.692, 3.033], "volume_per_formula_unit_A3": 33.3, "mean_bond_A_and_coordination": {"Ti": [1.921, 5.2], "Y": [2.211, 6.0], "V": [1.764, 3.9]}, "framework's_bonds": {"ideal": 48, "lost": 1, "new": 0}, "largest_shift_from_an_ideal_site_A": 0.38, "HSE06_gap_eV": 3.4}, "anatase": {"space_group": "Cm", "a_b_c_A": [3.695, 3.828, 10.224], "volume_per_formula_unit_A3": 36.16, "mean_bond_A_and_coordination": {"Ti": [1.937, 5.7], "Y": [2.226, 5.8], "V": [1.79, 4.8]}, "framework's_bonds": {"ideal": 48, "lost": 1, "new": 0}, "largest_shift_from_an_ideal_site_A": 0.59, "HSE06_gap_eV": 3.24}, "α-PbO₂-type": {"space_group": "P1", "a_b_c_A": [4.648, 5.542, 4.915], "volume_per_formula_unit_A3": 31.65, "mean_bond_A_and_coordination": {"Ti": [1.936, 5.3], "V": [1.771, 4.2], "Y": [2.219, 5.9]}, "framework's_bonds": {"ideal": 48, "lost": 0, "new": 1}, "largest_shift_from_an_ideal_site_A": 0.41, "HSE06_gap_eV": 3.73}}, "notes_on_the_results": {"doubts": ["The functionals end in different forms of the rutile cell, whose framework's bonds number 47 in r²SCAN+rVV10, 44 in PBEsol and 47 in the LDA.", "The α-PbO₂-type cell is partly rebuilt, since its framework has 1 bond that the ideal phase lacks."]}, "run_times": ["a search with the learned potential PET-MAD, 3 runs (24 atoms): 75 to 124 s each on 16 vCPUs (AMD EPYC, Intel Xeon).", "PBEsol relaxation in VASP, 11 runs (24 atoms): 95 to 670 s each on 16 vCPUs (AMD EPYC, Intel Xeon).", "PBEsol forces on displaced atoms in VASP, 12 runs (24 atoms): 826 to 1,798 s each on 16 vCPUs (AMD EPYC, Intel Xeon).", "r²SCAN+rVV10 relaxation in VASP, 4 runs (24 atoms): 576 to 1,535 s each on 16 vCPUs (AMD EPYC).", "PBEsol permittivity and Born charges by perturbation theory in VASP, 3 runs (24 atoms): 697 to 1,379 s each on 16 vCPUs (AMD EPYC).", "r²SCAN+rVV10 forces on displaced atoms in VASP, 7 runs (24 atoms): 971 to 1,437 s each on 16 vCPUs (AMD EPYC, Intel Xeon).", "r²SCAN+rVV10 relaxation under constant forces in VASP, 2 runs (24 atoms): 1,612 to 1,659 s each on 16 vCPUs (AMD EPYC, Intel Xeon).", "r²SCAN+rVV10 levels on a fine mesh in VASP (24 atoms): 622 s on 16 vCPUs (Intel Xeon).", "PBEsol relaxation under constant forces in VASP, 2 runs (24 atoms): 263 to 284 s each on 16 vCPUs (Intel Xeon).", "PBEsol levels on a fine mesh in VASP, 4 runs (24 atoms): 324 to 500 s each on 16 vCPUs (AMD EPYC, Intel Xeon).", "LDA relaxation in VASP, 3 runs (24 atoms): 188 to 542 s each on 16 vCPUs (AMD EPYC, Intel Xeon).", "LDA forces on displaced atoms in VASP, 8 runs (24 atoms): 97 to 751 s each on 16 vCPUs (AMD EPYC, Intel Xeon).", "LDA permittivity and Born charges by perturbation theory in VASP (24 atoms): 1,926 s on 16 vCPUs (Intel Xeon).", "LDA relaxation under constant forces in VASP, 2 runs (24 atoms): 500 to 502 s each on 16 vCPUs (AMD EPYC).", "LDA levels on a fine mesh in VASP (24 atoms): 478 s on 16 vCPUs (Intel Xeon).", "HSE06 single point in VASP, 3 runs (24 atoms): 625 to 858 s each on 32 vCPUs (AMD EPYC).", "dielectric-dependent hybrid single point in VASP (24 atoms): 688 s on 32 vCPUs (AMD EPYC).", "a search with the learned potential PET-MAD (24 atoms): 146 s on 32 vCPUs (AMD EPYC)."]}